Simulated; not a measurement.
{"formula": "Sr3GeO5", "space_group": "P4/ncc", "property": "point defect", "of": {"defect": "Sr vacancy", "site": ["Sr", "8f", 0.0558, 0.9442, 0.25]}, "method": {"name": "HSE06 supercell at one k-point, with the atoms held where r²SCAN left them after a search in PBEsol, and corrected for its size", "program": "VASP 6.6.1, with our DFT code for the band gap and the permittivities, and pydefect 0.10.1 for the correction"}, "notes": ["Only the nearest neighbours are listed, so longer bonds may be left out.", "The remaining notes are on the crystal's structure and ground state.", "The gap in r²SCAN is typically 20 to 30% too narrow, by our tests."], "caution": "Some of these results are doubtful; see the notes after them.", "values": {"host_band_gap_eV": 4.62, "stable_charges": [0, -1, -2], "transition_levels": [{"charges": "0/-1", "above_valence_band_eV": 0.52, "below_conduction_band_eV": 4.11}, {"charges": "-1/-2", "above_valence_band_eV": 1.08, "below_conduction_band_eV": 3.55}]}, "structure": {"origin_choice": 2, "cell": {"a": 7.074, "c": 11.116}, "sites": [["Sr", "4c", 0.25, 0.25, 0.0114], ["Sr", "8f", 0.0558, 0.9442, 0.25], ["Ge", "4b", 0.75, 0.25, 0], ["O", "4c", 0.25, 0.25, 0.2921], ["O", "16g", 0.0755, 0.663, 0.4023]], "relaxed_in": "r²SCAN", "starting_structure": "a calculated one from the Alexandria database"}, "ground_state": {"method": "r²SCAN", "program": "our DFT code", "energy_above_hull_meV_per_atom": 6, "magnetic_order": "none"}, "notes_on_the_results": {"notes": ["Charges from +2 to −2 were calculated, in a supercell of 72 atoms whose images lie 10.0 Å apart. There, at one mean-value k-point, away from Γ, VASP relaxed 30 defect structures with PBEsol, and then, with r²SCAN, the best at each charge that the defect held. A relaxation stops, often at its first step in the second functional, once it is predicted to gain under 4 meV more in the first or 8 meV in the second, and that gain is counted. One that runs out of steps may have up to 50 meV left. The size correction (after Kumagai and Oba) uses a static permittivity of 11.0 to 14.0 by axis. Of two sites it is on the one that is lowest at a charge of −2, by 0.09 eV in PBEsol. Its other charges were started only there, and on another site its levels may differ.", "VASP then ran HSE06 on three of the defect's structures and on the perfect cell, with the atoms held. Those are the states that were stable in r²SCAN or might become so, and the hybrid hasn't tested any other charge. The valence-band top is the perfect cell's highest level, moved by r²SCAN's step from its k-point to the true top, and the gap of 4.6 eV is HSE06's by our DFT code.", "As the Fermi level rises through the gap, the defect's charge goes from 0 to −1, then −2. (0/−1) lies 0.52 eV above the valence-band top and 4.11 eV below the conduction-band bottom. (−1/−2) lies 1.08 eV above the valence-band top and 3.55 eV below the conduction-band bottom. No positive state was found to be stable in the gap.", "Counting from the valence-band top, the study from r²SCAN's energies, in the same gap, has (0/−1) at 0.13 eV; (−1/−2) at 1.31 eV.", "At a charge of −2, its 6 nearest O (at first 2.47 to 2.62 Å away) move by up to 0.4 Å outwards. At a charge of −1, with one unpaired electron and 94% of the atoms' spin on two O, its 6 nearest O (at first 2.47 to 2.62 Å away) move by up to 0.3 Å outwards. At a charge of 0, one O atom nearby moves 1.9 Å, and then has 1 O at 1.49 Å.", "At a charge of +2 at least one starting structure didn't settle, or rearranged the whole cell, and is left out. At a charge of 0 or above, the vacancy's holes can bond the anions around it in many ways. So further starting structures brought those anions together, or moved one towards the empty site. The most promising new structures, if any, were also relaxed in r²SCAN, and count where it finds them clearly lower. A still lower one isn't ruled out.", "HSE06 often makes so wide a gap too narrow, by a few tenths of an eV or, in the widest, by over 2 eV, so levels may lie further from one edge or both than is given, and one just inside the true gap may be missed."], "on_the_method": {"known_error": "This sort of defect wasn't checked systematically, but donors' levels deeper than 0.1 eV were 0.3 eV from measured ones on average, and anion vacancies' 0.5 eV."}}, "run_times": {"this_property": ["Our DFT code, r²SCAN single point (36 atoms, 16 k-points): 12 s on 4 vCPUs (Intel Xeon).", "Our DFT code, HSE06 single point with band energies (36 atoms, 18 k-points, bands at 1 k-point): 2.5 min on 16 vCPUs (Intel Xeon).", "Our DFT code, r²SCAN single point with band energies (36 atoms, 32 k-points, bands at 4 k-points): 21 s on 4 vCPUs (Intel Xeon).", "Our DFT code, r²SCAN DFPT Γ-point phonons, permittivity and Born charges with their ground state (36 atoms, 16 k-points, further k-points of its own for the field's response): 1.8 min on 16 vCPUs (AMD EPYC).", "pydefect, finite-size charge corrections, 22 runs: 2 to 4 s each on 4 vCPUs, summing to 55 s.", "Its runs, timed or not, include those on the perfect crystal, and the semilocal search for the defect's structures."]}}